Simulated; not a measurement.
{"formula": "Gd2W4O15", "space_group": "P-1", "property": "Bader charges", "method": {"name": "r²SCAN, with Bader's analysis of the density", "program": "our DFT code", "known_error": "In our tests on over 100 crystals, our DFT code's and VASP's mean charges of an element differed by 0.01 e in the median, and by about 0.3 e at most, in perchlorates, where our DFT code's match a calculation with all the electrons."}, "notes": ["Sites are numbered by element in the order of the structure's list, and are given only where an element's atoms differ by 0.05 e or more.", "A Bader charge is not an oxidation state: in a salt it's usually smaller, and in an alloy it also counts how the atoms share the space.", "Our own script averages the atoms' charges, and gives any maximum of the density on a bond between two like atoms of a non-metal or metalloid to those atoms.", "The values leave out spin–orbit coupling.", "The remaining notes are on the crystal's structure and ground state.", "In a wide-gap oxide of Ti, V, Nb, Ta, Mo or W, the gap in r²SCAN is typically 0 to 15% below the measured edge of absorption, by our tests.", "r²SCAN can choose the wrong magnetic order, or give one to a crystal that really has none."], "caution": "The crystal's structure or ground state is in some doubt; see the notes after the results.", "values": {"mean_charges_e": {"Gd": 2.31, "W": 3.02, "O": -1.11}, "charges_of_unlike_sites_e": {"W1": 3.03, "W2": 2.99, "W3": 2.99, "W4": 3.06, "O1": -1.19, "O2": -1.11, "O3": -1.14, "O4": -1.19, "O5": -1.13, "O6": -1.13, "O7": -1.1, "O8": -1.06, "O9": -1.1, "O10": -1.12, "O11": -1.09, "O12": -1.21, "O13": -1.1, "O14": -0.93, "O15": -1.1}, "mean_basin_volumes_Å3": {"Gd": 14.5, "W": 10.7, "O": 15.8}}, "structure": {"cell": {"a": 7.188, "b": 7.486, "c": 11.753, "alpha": 89.46, "beta": 83.36, "gamma": 83.78}, "sites": [["Gd", "2i", 0.1732, 0.0963, 0.2213], ["Gd", "2i", 0.2582, 0.5868, 0.78], ["W", "2i", 0.0666, 0.7662, 0.4811], ["W", "2i", 0.2206, 0.5816, 0.1274], ["W", "2i", 0.2715, 0.0813, 0.872], ["W", "2i", 0.4101, 0.3328, 0.4586], ["O", "2i", 0.0729, 0.4106, 0.181], ["O", "2i", 0.0882, 0.7338, 0.6296], ["O", "2i", 0.1164, 0.9684, 0.4054], ["O", "2i", 0.155, 0.9031, 0.8167], ["O", "2i", 0.1473, 0.7973, 0.1876], ["O", "2i", 0.1744, 0.2711, 0.5424], ["O", "2i", 0.1983, 0.1131, 0.0195], ["O", "2i", 0.1987, 0.578, 0.4135], ["O", "2i", 0.213, 0.6013, 0.9787], ["O", "2i", 0.2279, 0.2897, 0.8011], ["O", "2i", 0.3737, 0.2452, 0.324], ["O", "2i", 0.4202, 0.5021, 0.5998], ["O", "2i", 0.453, 0.5098, 0.1538], ["O", "2i", 0.4251, 0.827, 0.496], ["O", "2i", 0.4851, -0.0125, 0.1493]], "relaxed_in": "r²SCAN", "starting_structure": "a calculated one from the Materials Project"}, "ground_state": {"method": "r²SCAN", "program": "our DFT code", "energy_above_hull_meV_per_atom": 29, "magnetic_order": "antiferromagnetic", "kind_of_order_is_decided_in_this_method": false}, "notes_on_the_results": {"notes": ["The remaining notes are on the crystal's structure and ground state.", "The crystal's relaxation moved far from the starting structure.", "The magnetic order is undecided, since the lowest states are too close to rank with confidence."]}, "run_times": {"this_property": ["Our DFT code, r²SCAN single point with Bader charges (42 atoms, 72 k-points, spin-polarised): 5.4 min on 16 vCPUs (AMD EPYC)."]}}